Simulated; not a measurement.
{"fragment": "AlI3", "formula": "AlI3", "covered_by": "CH3CH(CH3)O*, 5 in the cell, or 3.6 a nm²", "face": "Al₃Ti(110)", "about": "Part of a network of reactions for the thermal atomic layer deposition of Al3Ti on itself. The slab was cut from the crystal at rev-vdW-DF2's lattice (a = 3.833, c = 8.610 Å), and is 8.1 Å thick, with its lowest 57% of atoms held and Al outermost. In rev-vdW-DF2 it had the lowest surface energy of 23 endings of 9 low-index faces that aren't polar, each in its smallest cell, at chemical potentials midway between those of the film's equilibria with its two neighbouring solids. In rev-vdW-DF2's tests of this slab with Cl, CO and an adatom, a finer k-mesh than the energies' moved an energy of adsorption by up to 0.03 eV (1.9%), a wider cell (where the site was the same) by 0.007 eV (0.5%), and more held layers by 0.07 eV (4.5%), where the percentages are of those energies' mean size.", "method": "Plane-wave PAW DFT in our DFT code. rev-vdW-DF2 made the structures and vibrations, from starts that learned potentials proposed, and r²SCAN+rVV10, optB88-vdW and RPBE are single points on those structures. optB88-vdW is close kin to rev-vdW-DF2, so their agreement shows little. RPBE has no dispersion, so it binds large fragments too weakly, to the slab and to each other. A star marks what is adsorbed. Energies are electronic, with no zero-point energy unless they say so. PET-MAD ran with D3 dispersion. The slab is Al66Ti18, with its lowest 48 atoms held, in a cell of 1.40 nm² by 27.5 Å, with a dipole correction. Its k-mesh is 2×2 shifted for structures and 3×3 shifted for energies, which are extrapolated from a Gaussian smearing of 0.2 eV. Each energy had a search for lower electronic states. rev-vdW-DF2's also tested for a magnet, and the other methods have spin only where it found one. In a bond or a structure the slab's atoms are marked (s) and the layer's (l), and z is from the slab's highest atom under the layer alone. Atoms count as bonded within 1.22 times the sum of their covalent radii plus 0.1 Å, and hollows of different stacking aren't told apart. Wavenumbers are with the slab held still, so by the reduced mass the stretch of a bond to one of its atoms is too low, by up to about half where that atom is much the lighter. The layer is held still too, so the stretch of a heavy atom's bond to one of its light atoms can be several times too low. The layer's copies are spectators, and whatever the equation names is added to them. Every structure has that same count, which stay whole on the slab but are arranged anew, and its energy is taken against the layer alone, as its own search arranged it, which needn't be the lowest way. What is added can squeeze the spectators into the rest of a small cell, which can cost more than on a wide face at this coverage. Only a metal atom that is added, bare or in a complex, may bond to spectators, and not if one of its ligands is their like. Any other bond to one counts as another species, and so as another step. Whether such a layer would form, or last at a process's temperature, isn't tested here.", "the_layer_alone_in_rev-vdW-DF2": {"copies_by_their_bonds": {"O to 2 Al": 5}}, "known_errors": ["Against 9 binding energies of H, O and small molecules on Ru, Rh and Ir, derived from measurements, the mean absolute error was 0.33 eV (29% of the mean size) in rev-vdW-DF2, 0.49 (43%) in r²SCAN+rVV10, 0.33 (29%) in optB88-vdW and 0.29 (25%) in RPBE. In rev-vdW-DF2, all of them were too strong. RPBE's error is mostly that of NH₃ and two alkanes, which it binds too weakly or not at all. In rev-vdW-DF2, 7 differences between them of over 0.2 eV (0.61 on average) were 25% off, and 100% had the right sign. So rev-vdW-DF2 missed our pass mark (0.2 eV and 25%, with differences under 50% off and 85% right in sign). Trends between faces are barely tested. No measured case had a halogen, a precursor or a large ligand, or was on Mo or a compound.", "In all 26 whole reactions that were checked against tabulated enthalpies (of metal halides, carbonyls and RuO₄), all four methods put the way from the gaseous precursor to the film too far uphill, by a mean 1.6 to 1.9 eV a molecule (47% to 57% of the mean size). Their spread doesn't show this error, and how it's shared among the steps is unknown.", "That check is of clean faces. Among spectators only two values were checked, water's binding among O on Ru and CO's barrier to burning among O on Rh (with 0.44 of a layer, against the measured 0.5), and the mean absolute error was 0.18 eV (20% of the mean size) in rev-vdW-DF2, 0.33 (37%) in r²SCAN+rVV10, 0.18 (21%) in optB88-vdW and 0.27 (30%) in RPBE. These are too few for a pass.", "A lower arrangement may exist. A fragment that is no step's reactant has seldom had such a start.", "Of 161 random states and tops on covered faces, a search twice as long from another seed found one lower by over 0.1 eV for 29 (18%), by 1.12 eV at most, and only a higher one for 25. It found one for 1 of the 2 that had none.", "In 14 random cases with no spin in the narrower cells, VASP's r²SCAN+rVV10 gave the saddles' heights over their two ends within 0.008 eV of this program's on average (1.0% of their mean size), and 0.04 eV at worst."], "search": "The learned potential PET-MAD relaxed 56 starts, and then 32 changes to the lowest. The starts brought the free molecule down onto the layer or into a hole in it, or took its poses from the clean face, so a lower form may lie behind a barrier. Some were set aside, as it broke up (6 starts); one of the slab's atoms left its site (2 starts). Another learned potential relaxed the lowest again. DFT relaxed 6 of the proposed structures.", "reaction": "AlI3(g) → AlI3*", "its_energy_eV": {"covered": {"rev-vdW-DF2": -0.99, "r²SCAN+rVV10": -1.2, "optB88-vdW": -1.07, "RPBE": 1.82, "range": "3.02 eV, 238% of their mean size (0.21 eV without RPBE)", "signs": "differ, but only by RPBE's"}, "clean": {"rev-vdW-DF2": -2.43, "r²SCAN+rVV10": -2.47, "optB88-vdW": -2.38, "RPBE": -1.36}}, "rise_from_the_clean_face_eV": {"rev-vdW-DF2": 1.44, "r²SCAN+rVV10": 1.27, "optB88-vdW": 1.3, "RPBE": 3.17, "range": "1.90 eV, 106% of their mean size (0.17 eV without RPBE)", "signs": "agree"}, "in_rev-vdW-DF2": {"bonded": "Al to 4 Al and 1 Ti; I to 1 Al (×2)", "bonded_on_the_clean_face": "Al to 4 Al and 1 Ti; I to 1 Al (×3)", "bonds_to_the_slab_Å": {"Al1–Ti(s)": [2.65], "Al1–Al(s)": [2.93, 2.94, 2.96, 2.98], "I2–Al(s)": [2.89], "I3–Al(s)": [2.9]}, "own_bonds_Å": {"Al1–I2": 2.83, "Al1–I3": 2.85, "Al1–I4": 2.64}, "bader_charge_e": "not given, as its basins were doubtful", "work_function_eV": {"the_layer_alone": 2.86, "with_it": 3.57}, "wavenumbers_cm-1": "36 47 59 67 69 73 79 81 104 197 216 291", "to_the_nearest_spectators_Å": ["I2–H(l) 2.77", "I3–H(l) 2.80", "I3–H(l) 2.81"], "structure_Å": "Al1 0.00 0.00 1.35; I2 1.61 1.78 2.85; I3 0.84 -2.27 2.85; I4 -2.02 0.60 2.93; Ti(s) 0.07 -0.01 -1.30; Al(s) -1.28 -2.17 -0.16; Al(s) 1.48 2.19 -0.01; Al(s) 1.46 -2.23 0.02; Al(s) -1.34 2.13 -0.17; H(l) 3.66 3.64 2.67; H(l) -1.27 -3.99 2.22; H(l) 3.62 -1.90 2.99"}, "doubts": ["Some of these results are doubtful; see the notes after them."], "notes_on_the_results": {"doubts": ["In rev-vdW-DF2 2 of 6 starts of AlI3* didn't stay as they were. The lowest of those moved an atom of the surface by 1.9 Å, 0.12 eV below the given state, which may be short-lived.", "On PET-MAD 6 of 56 starts of AlI3* broke up, so it may split where it reaches the slab, as most of those starts put it in a ready hole in the layer. Its state is only the lowest that stayed whole.", "In rev-vdW-DF2 1 of 4 starts of AlI3* on the clean face didn't stay as they were. The lowest of those became AlI2* + I*, 0.07 eV below the given state, which may be short-lived.", "On PET-MAD 12 of 112 starts of AlI3* on the clean face broke up, so it may split as it lands. Its state is only the lowest that stayed whole."]}, "run_times": ["a search for a fragment's layers with the learned potential PET-MAD (216 atoms): 9,091 s on 16 vCPUs (AMD EPYC).", "anneals by molecular dynamics, and relaxations with a learned potential, and not DFT (139 atoms): 122 s on one shared H100.", "relaxations with a learned potential, and not DFT, 2 runs (139 to 143 atoms): 1 to 2 s each on one shared H100.", "rev-vdW-DF2 relaxation of a slab in our DFT code, 11 runs (139 to 143 atoms): 134 to 578 s each on 16 vCPUs (AMD EPYC, Intel Xeon).", "rev-vdW-DF2 single point on a slab in our DFT code, with a search for lower electronic states, 4 runs (139 to 143 atoms): 31 to 540 s each on 16 vCPUs (AMD EPYC, Intel Xeon).", "a search for a fragment's poses with the learned potential PET-MAD (88 atoms): 531 s on 16 vCPUs (AMD EPYC).", "a search for a fragment's poses among spectators with the learned potential PET-MAD (143 atoms): 1,544 s on 16 vCPUs (Intel Xeon).", "r²SCAN+rVV10 single point on a slab in our DFT code, with a search for lower electronic states, 3 runs (139 to 143 atoms): 159 to 195 s each on 16 vCPUs (AMD EPYC).", "optB88-vdW single point on a slab in our DFT code, with a search for lower electronic states, 3 runs (139 to 143 atoms): 57 to 87 s each on 16 vCPUs (AMD EPYC, Intel Xeon).", "RPBE single point on a slab in our DFT code, with a search for lower electronic states, 3 runs (139 to 143 atoms): 38 to 47 s each on 16 vCPUs (AMD EPYC).", "rev-vdW-DF2 force constants of an adsorbate by finite differences in our DFT code (143 atoms): 469 s on 16 vCPUs (AMD EPYC).", "rev-vdW-DF2 relaxation with a molecule's height held in our DFT code, with the learned potential PET-MAD choosing the steps, 2 runs (143 atoms): 234 to 759 s each on 16 vCPUs (AMD EPYC, Intel Xeon)."]}